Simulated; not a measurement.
{"formula": "SrAg", "space_group": "Pnma", "property": "surface energy and work function", "of": {"face": "(1 0 1)", "termination": "Ag, with 3 Sr at 0.40 Å beneath it as cut"}, "method": {"name": "r²SCAN on a slab", "program": "dft", "known_error": "In our r²SCAN tests, work functions were 0.2 eV too low on average and up to 0.7 (37 faces of 16 crystals), and five elements' mean surface energies within 21% of measurement; compounds' are untested."}, "notes": ["The surface stress is rough: in our test on one face of a metal, it went from 0.8 to 1.9 N/m with the mesh and the thickness.", "The cut breaks 14.1 Sr–Ag (3.34 to 3.48 Å) and 14.1 Sr–Sr (4.14 to 4.19 Å) bonds per nm², for the two new faces together.", "The slab is bare and stoichiometric. A learned potential (PET-OMat) chose its cut and starting positions, from which r²SCAN relaxed it. A reconstruction may have been missed, and no other thickness was tried."], "structure": {"cell": {"a": 16.676, "b": 4.767, "c": 6.362}, "sites": [["Sr", "4c", 0.0348, 0.25, 0.245], ["Sr", "4c", 0.285, 0.25, 0.0079], ["Ag", "4c", 0.1082, 0.25, 0.7569], ["Ag", "4c", 0.3577, 0.25, 0.4967]], "relaxed_in": "r²SCAN", "starting_structure": "a measured one from the Crystallography Open Database", "slab": {"atoms": 32, "thickness_A": 11.9, "surface_cell": {"a": 4.77, "b": 17.85, "gamma": 90.0}}}, "values": {"surface_energy_J_per_m2": 0.48, "work_function_eV": 2.64, "tensile_surface_stress_averaged_over_directions_N_per_m": 0.4, "outer_atoms_move_out_from_slab_middle_A": {"Ag": -0.24}}, "ground_state": {"method": "r²SCAN", "program": "dft", "energy_above_hull_meV_per_atom": 0, "magnetic_order": "none"}, "run_times": {"this_property": ["The learned potential PET-OMat, first guess at the structure, which DFT may not use (16 atoms): 8 s on 4 vCPUs (Intel Xeon).", "The learned potential PET-OMat, screening and relaxations of candidate slabs, 3 runs (at most 112 atoms): from 37 s (1 face) to 3.1 min (15 faces) on 16 vCPUs, summing to 4.4 min.", "r²SCAN relaxation in a fixed cell (32 atoms, 24 k-points, cell with vacuum, 4 steps): 4 s on one H100 GPU.", "r²SCAN single point, 3 runs: from 94 s (16 atoms, 528 k-points) to 4.6 min (32 atoms, 48 k-points, cell with vacuum) on 4 vCPUs, summing to 9.2 min.", "r²SCAN relaxation in a fixed cell, 3 runs (cell with vacuum, 4 steps): from 22 s (16 atoms, 48 k-points) to 62 s (32 atoms, 24 k-points) on 16 vCPUs (AMD EPYC), summing to 2.3 min.", "r²SCAN single point, 4 runs: from 17 s (16 atoms, 108 k-points, cell with vacuum) to 1.7 min (32 atoms, 48 k-points, cell with vacuum) on 16 vCPUs (AMD EPYC), summing to 3.2 min.", "Together these used 3.3 vCPU-hours and 4 s of an H100.", "These runs were for 4 cuts of its faces together."]}}